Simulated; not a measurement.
{"formula": "Yb(OH)2Cl", "space_group": "Pnma", "property": "one free layer's structure and bands, and the energy to peel it off the crystal", "method": {"name": "r²SCAN+rVV10, with HSE06 for the gap that is marked so", "program": "dft", "known_error": "Layers with moments or a Hubbard U are all but untested against measurement, and in our tests of r²SCAN+rVV10 on others its exfoliation energies lay within the wide scatter of measurements for three crystals and 35% under the one measurement for a fourth, the gaps of 11 monolayers were on average a fifth narrower than tunnelling spectra give on a substrate (which itself narrows them), and the ionisation energies of three dichalcogenides were within 0.15 eV of the usual values on a substrate, so that with the narrow gaps their affinities came out 0.4 to 0.6 eV too large, while wide-gap BN's ionisation energy was 1.5 eV too small. Those tests were all without HSE06."}, "notes": ["The layers touch through hydrogen atoms and may be held by hydrogen bonds, which hold none of the crystals in our tests.", "The f electrons may fill other orbitals in each run in HSE06 or with spin–orbit coupling, which isn't checked, so those gaps are less sure.", "The layer's other figures leave out spin–orbit coupling.", "The free layer keeps the order of spins that it has within the crystal, and no other was tried.", "The shortest contact between the crystal's layers is H–Cl.", "The layer was relaxed with about 14 Å of vacuum between its images, keeping its symmetry, and wasn't tested for distortions or unstable vibrations. Its cell is converged to about 0.3% by its stress, with any steps made between relaxations in fixed cells.", "The space group and the ground state are the bulk crystal's, as are the sizes of the errors in the later notes, though their warnings about the method hold for the layer too.", "The remaining notes are on the crystal's structure and ground state.", "r²SCAN binds trivalent Yb too weakly, by about 0.6 eV for each Yb atom beyond its usual error, and divalent YbCl₂ by 0.4, in our tests against measurement. It also puts Yb's filled 4f levels too high, which narrows the gap of a compound of divalent Yb or closes it.", "Beside the open 4f shell of trivalent Ce, Eu or Yb, the gap in r²SCAN+rVV10 usually opens at the 4f levels, and was 4 to 8 times too narrow in our tests on five oxides.", "r²SCAN+rVV10 can choose the wrong magnetic order, or give one to a crystal that really has none."], "caution": "Some of these results are doubtful; see the notes after them.", "values": {"exfoliation_energy_meV_per_Å2": 50.5, "exfoliation_energy_meV_per_atom": 91, "layer_band_gap_eV": 0.7, "layer_gap_is_direct": true, "layer_valence_top_at": "Γ", "layer_conduction_bottom_at": "Γ", "layer_band_gap_hse06_eV": 4.04, "layer_band_gap_with_spin_orbit_eV": 0.7, "layer_ionisation_energy_eV": 7.54, "layer_electron_affinity_eV": 6.84, "layer_magnetic_order": "antiferromagnetic", "layer_thickness_between_outermost_nuclei_Å": 5.27, "layer_strain_when_freed_percent": {"least": -0.9, "greatest": 0.3}, "layer_spacing_in_the_crystal_Å": 6.28, "shortest_contact_between_layers_Å": 2.45}, "structure": {"free_layer": {"layer_group_in_its_standard_setting": "p2_1/m11", "cell": {"a": 3.499, "b": 6.129, "gamma": 90.0}, "columns": ["element", "x", "y", "height_Å", "moment_within_its_sphere_μB"], "atoms": [["Yb", 0.75, 0.2471, -0.707, -0.94], ["Yb", 0.25, 0.7529, 0.707, 0.94], ["O", 0.25, 0.5085, -1.056, 0.0], ["O", 0.75, 0.867, -0.551, 0.01], ["O", 0.25, 0.133, 0.551, -0.01], ["O", 0.75, 0.4915, 1.056, 0.0], ["H", 0.25, 0.5563, -1.975, 0.0], ["H", 0.75, 0.8155, -1.46, 0.0], ["H", 0.25, 0.1845, 1.46, 0.0], ["H", 0.75, 0.4437, 1.975, 0.0], ["Cl", 0.25, 0.1098, -2.637, 0.01], ["Cl", 0.75, 0.8902, 2.637, -0.01]], "relaxed_in": "r²SCAN+rVV10"}, "bulk_crystal": {"cell": {"a": 12.559, "b": 3.53, "c": 6.111}, "sites": [["Yb", "4c", 0.0546, 0.25, 0.2485], ["O", "4c", 0.0453, 0.25, 0.6322], ["O", "4c", 0.4185, 0.25, 0.4986], ["H", "4c", 0.1165, 0.25, 0.6937], ["H", "4c", 0.3453, 0.25, 0.4484], ["Cl", "4c", 0.2869, 0.25, 0.8946]], "relaxed_in": "r²SCAN+rVV10", "starting_structure": "a measured one from the Crystallography Open Database"}}, "ground_state": {"method": "r²SCAN+rVV10", "program": "dft", "energy_above_hull_meV_per_atom": 0, "magnetic_order": "antiferromagnetic", "kind_of_order_is_decided_in_this_method": false}, "notes_on_the_results": {"notes": ["Where the edges lie is less sure than the gap, since other valleys may come close.", "In HSE06, by the DFT code, at the same positions and without spin–orbit coupling, the layer's gap is 4.04 eV. The crystal's gap in HSE06 is 4.01 eV.", "In the DFT code's r²SCAN+rVV10, the layer's gap is 0.70 eV with spin–orbit coupling and 0.70 eV without. The run with the coupling was started with the spins along the layer's normal.", "The remaining notes are on the crystal's structure and ground state.", "The magnetic order is undecided, since the lowest states are too close to rank with confidence.", "The gap depends on the order: in r²SCAN+rVV10 and on the same k-points, another state, with a net moment of 0.5 μB per formula unit, has a gap that is 0.07 eV narrower."]}, "run_times": {"this_property": ["r²SCAN+rVV10 single point, 5 runs (spin-polarised): from 13 s (12 atoms, 45 k-points, cell with vacuum) to 39 s (24 atoms, 135 k-points) on 16 vCPUs (AMD EPYC), summing to 2.1 min.", "r²SCAN+rVV10 relaxation in a fixed cell, 4 runs (12 atoms, 45 k-points, spin-polarised, cell with vacuum): from 15 s (4 steps) to 23 s (7 steps) on 16 vCPUs (AMD EPYC), summing to 77 s.", "r²SCAN+rVV10 single point with band energies, 5 runs (12 atoms, spin-polarised): from 16 s (30 k-points, bands at 11 k-points) to 41 s (45 k-points, bands at 99 k-points, cell with vacuum) on 16 vCPUs (AMD EPYC), summing to 2.2 min.", "HSE06 single point with band energies, 2 runs (spin-polarised): 7.4 min (24 atoms, 24 k-points, bands at 1 k-point) and 8.7 min (12 atoms, 18 k-points, bands at 4 k-points, cell with vacuum) on 16 vCPUs (AMD EPYC).", "r²SCAN+rVV10+SOC single point with band energies (12 atoms, 30 k-points, bands at 11 k-points): 35 s on 16 vCPUs (AMD EPYC).", "Together these used 5.9 vCPU-hours."]}}